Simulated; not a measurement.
{"formula": "Ti6Co5Ir", "space_group": "Immm", "property": "Bader charges", "method": {"name": "r²SCAN, with Bader's analysis of the density", "program": "our DFT code", "known_error": "In our tests on over 100 crystals, our DFT code's and VASP's mean charges of an element differed by 0.01 e in the median, and by about 0.3 e at most, in perchlorates, where our DFT code's match a calculation with all the electrons."}, "notes": ["Sites are numbered by element in the order of the structure's list, and are given only where an element's atoms differ by 0.05 e or more.", "A Bader charge is not an oxidation state: in a salt it's usually smaller, and in an alloy it also counts how the atoms share the space.", "Our own script averages the atoms' charges, and gives any maximum of the density on a bond between two like atoms of a non-metal or metalloid to those atoms.", "Electrons between the atoms, as in an electride, count as an atom's unless the density has a maximum there.", "The values leave out spin–orbit coupling.", "The remaining notes are on the crystal's structure and ground state.", "r²SCAN can give a metal moments that are too large, or that the real one lacks, and can choose the wrong order."], "values": {"mean_charges_e": {"Ti": 1.36, "Co": -1.19, "Ir": -2.24}, "charges_of_unlike_sites_e": {"Co1": -1.09, "Co2": -1.34, "Co3": -1.09}, "mean_basin_volumes_Å3": {"Ti": 9.7, "Co": 16.5, "Ir": 23.2}}, "structure": {"cell": {"a": 4.259, "b": 6.017, "c": 12.788}, "sites": [["Ti", "4g", 0, 0.2435, 0], ["Ti", "8l", 0, 0.2531, 0.3306], ["Co", "2b", 0, 0.5, 0.5], ["Co", "4i", 0, 0, 0.1659], ["Co", "4j", 0.5, 0, 0.3347], ["Ir", "2c", 0.5, 0.5, 0]], "relaxed_in": "r²SCAN", "starting_structure": "a calculated one from the Alexandria database"}, "ground_state": {"method": "r²SCAN", "program": "our DFT code", "energy_above_hull_meV_per_atom": 0, "magnetic_order": "ferromagnetic"}, "run_times": {"this_property": ["Our DFT code, r²SCAN single point with Bader charges (12 atoms, 540 k-points, spin-polarised): 54 s on 16 vCPUs (AMD EPYC)."]}}